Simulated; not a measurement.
{"formula": "Ca3IrN3", "space_group": "Cmcm", "property": "Mössbauer parameters", "of": {"nucleus": "193Ir"}, "method": {"name": "r²SCAN", "program": "dft", "known_error": "These runs use's own PAW data, which differ from the ground state's."}, "notes": ["Spin–orbit coupling is left out, which can move the gradients at and beside Ir. In our tests it moved some heavy elements' by next to nothing, and Bi's in Bi₂Se₃ by over half."], "structure": {"cell": {"a": 8.499, "b": 10.345, "c": 4.948}, "sites": [["Ca", "4c", 0, 0.1067, 0.25], ["Ca", "8g", 0.2136, 0.3841, 0.25], ["Ir", "4c", 0, 0.6953, 0.25], ["N", "4c", 0, 0.8798, 0.25], ["N", "8g", 0.2061, 0.6213, 0.25]], "relaxed_in": "r²SCAN", "starting_structure": "a calculated one from the Open Quantum Materials Database"}, "values": {"sites": {"Ir": {"isomer_shift_mm_per_s": 1.64, "quadrupole_splitting_mm_per_s": 3.67, "Vzz_1e21_V_per_m2": 23.8, "asymmetry": 0.09, "Vzz_axis": "along b (towards a neighbouring N)"}}}, "ground_state": {"method": "r²SCAN", "program": "dft", "energy_above_hull_meV_per_atom": 0, "magnetic_order": "none"}, "notes_on_the_results": {"notes": ["The parameters are for atoms at rest. Velocities are for the γ ray of 73 keV. The splitting has the sign of eQVzz, for the ground level's tabulated quadrupole moment Q of +751 mb (Stone, IAEA, INDC(NDS)-0833, 2021).", "By Löwdin's projections in the DFT code, Ir's d orbitals hold 7.50 electrons, and dxy + dx²−y² − (dxz + dyz)/2 − dz² is +0.53, with z along the axis of Vzz. These counts move charge from anions to cations, so they compare only between sites with like neighbours, and to about 0.03 electron. A positive imbalance makes Vzz more positive, but uneven p orbitals, which aren't counted, often outweigh it.", "The isomer shift is against Ir metal, from the density at the nucleus by a straight line that is fitted to the measured shifts of 7 sites. So few sites make the known error itself unsure, and five of them are complex ions, which we calculated in salts of our own choice."]}, "run_times": {"this_property": ["r²SCAN single point with electric field gradients (14 atoms, 840 k-points): 1.8 min on 4 vCPUs (Intel Xeon).", "r²SCAN single point with electric field gradients on a coarser k-mesh as a check (14 atoms, 432 k-points): 66 s on 4 vCPUs (Intel Xeon).", "r²SCAN single point (14 atoms, 432 k-points): 11 s on 16 vCPUs (AMD EPYC).", "Together these used 14 vCPU-minutes."]}}